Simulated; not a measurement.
{"formula": "CsCl", "space_group": "Pm-3m", "property": "the gap and the moments in a hybrid functional", "method": {"name": "a hybrid functional, starting from the crystal as relaxed in r²SCAN+rVV10", "program": "dft", "settings": {"hybrid": "r2SCANh"}, "run_in": "r²SCANh", "as_run": ["The DFT code calculated the crystal as relaxed in r²SCAN+rVV10, with no atom moved, in r²SCANh, which has 10% exact exchange at every range, with the rest of exchange and correlation from r²SCAN."], "in_general": "Bands and any moments are made self-consistent in the hybrid from the ground state's magnetic order, with atoms held and without spin–orbit coupling. The less a crystal screens, the more exact exchange it needs. In our tests against 125 nonmagnetic solids' measured gaps, HSE06 was mostly nearer where PBE0 gave under 5 eV, which averaged 0.5 too wide. PBE0 was nearer above. Beyond 6.5 eV both fell short. The DFT code gives the levels and the moments, and our own scripts find the band edges among them."}, "notes": ["The DFT code calculated the crystal as relaxed in r²SCAN+rVV10, with no atom moved, in r²SCANh, which has 10% exact exchange at every range, with the rest of exchange and correlation from r²SCAN."], "structure": {"cell": {"a": 4.085}, "sites": [["Cs", "1a", 0, 0, 0], ["Cl", "1b", 0.5, 0.5, 0.5]], "relaxed_in": "r²SCAN+rVV10", "starting_structure": "a measured one from the Crystallography Open Database"}, "values": {"band_gap_by_r²SCANh_in_eV": 6.6}, "notes_on_the_results": {"notes": ["Band gap (r²SCANh): 6.60 eV, direct, at Γ. r²SCAN+rVV10's own gap is 5.81 eV, and direct."]}, "run_times": {"this_calculation": ["r²SCANh single point with band energies (2 atoms, 5×5×5 k-mesh, bands at 4 k-points): 6 s on 16 vCPUs (AMD EPYC)."]}}